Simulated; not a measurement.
{"formula": "HoMgSn", "space_group": "I4/mmm", "property": "surface energy and work function", "of": {"face": "(0 0 1)", "termination": "Ho, with Sn at 0.47 Å beneath it as cut"}, "method": {"name": "r²SCAN on a slab", "program": "our DFT code", "known_error": "In our r²SCAN tests, work functions were 0.2 eV too low on average and up to 0.7 (37 faces of 16 crystals), and five elements' mean surface energies within 21% of measurement; compounds' are untested."}, "notes": ["The surface stress is rough: in our test on one face of a metal, it went from 0.8 to 1.9 N/m with the mesh and the thickness.", "The cut breaks 10.5 Ho–Sn (3.11 Å) bonds per nm², for the two new faces together.", "The slab is bare and stoichiometric. A learned potential (PET-OMat) chose its cut and starting positions, from which r²SCAN relaxed it. A reconstruction may have been missed, and no other thickness was tried.", "The values leave out spin–orbit coupling.", "The remaining notes are on the crystal's structure and ground state.", "Ho is calculated as trivalent, with its 4f electrons held in the core, so their moment and levels are left out. Its PAW file is pslibrary's, regenerated with an added f projector that was set by agreement with VASP.", "The ground state's values with spin–orbit coupling are our DFT code's without it, plus the changes that VASP finds in r²SCAN, since our DFT code can't add it with our PAW files that hold 4f electrons in the core."], "caution": "The crystal's structure or ground state is in some doubt; see the notes after the results.", "values": {"surface_energy_J_per_m2": 0.84, "work_function_eV": 3.25, "tensile_surface_stress_averaged_over_directions_N_per_m": 0.8, "outer_atoms_move_out_from_slab_middle_A": {"Ho": -0.12}}, "structure": {"cell": {"a": 4.368, "c": 15.801}, "sites": [["Ho", "4e", 0, 0, 0.1664], ["Mg", "4c", 0, 0.5, 0], ["Sn", "4e", 0, 0, 0.3633]], "relaxed_in": "r²SCAN", "starting_structure": "a calculated one from the Materials Project", "slab": {"atoms": 12, "thickness_A": 15.8, "surface_cell": {"a": 4.37, "b": 4.37, "gamma": 90.0}}}, "ground_state": {"method": "r²SCAN", "program": "our DFT code", "energy_above_hull_meV_per_atom": 0, "magnetic_order_without_4f_moments": "none"}, "notes_on_the_results": {"notes": ["The remaining notes are on the crystal's structure and ground state.", "Learned potentials relaxed some other structures of this formula and put them higher, and DFT didn't calculate them, so one may still be lower."]}, "run_times": {"this_property": ["The learned potential PET-OMat, first guess at the structure, which DFT may not use (6 atoms): 11 s on 4 vCPUs (AMD EPYC).", "The learned potential PET-OMat, screening and relaxations of candidate slabs, 3 runs (at most 112 atoms): from 35 s (1 face) to 2.7 min (12 faces) on 16 vCPUs, summing to 4.0 min.", "Our DFT code, r²SCAN relaxation in a fixed cell, 5 runs (cell with vacuum): from 9 s (12 atoms, 81 k-points, 4 steps) to 93 s (48 atoms, 27 k-points, 5 steps) on 16 vCPUs, summing to 5.2 min.", "Our DFT code, r²SCAN single point, 4 runs: from 35 s (12 atoms, 169 k-points, cell with vacuum) to 93 s (6 atoms, 1,456 k-points) on 4 vCPUs (AMD EPYC), summing to 4.1 min.", "Our DFT code, r²SCAN single point, 6 runs: from 28 s (12 atoms, 832 k-points) to 2.9 min (60 atoms, 36 k-points, cell with vacuum) on 16 vCPUs (AMD EPYC), summing to 7.5 min.", "Together these used 4.7 vCPU-hours.", "These runs were for 5 cuts of its faces together."]}}